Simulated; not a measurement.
{"formula": "Rb2CdPb", "space_group": "Cmcm", "property": "band gap", "method": {"name": "HSE06, without phonons or spin–orbit coupling, but for the values that name the coupling", "program": "dft", "known_error": "In our tests on 27 semiconductors to which it gave under 1 eV, HSE06 missed the measured gap by 0.2 eV on average."}, "notes": ["The change that spin–orbit coupling makes to the gap is from HSE06 made self-consistent with it.", "Coordinates of k are in the reciprocal axes of the conventional cell."], "structure": {"cell": {"a": 11.534, "b": 8.799, "c": 6.793}, "sites": [["Rb", "8g", 0.171, 0.3527, 0.25], ["Cd", "4a", 0, 0, 0], ["Pb", "4c", 0, 0.7397, 0.25]], "relaxed_in": "r²SCAN", "starting_structure": "a calculated one, made by putting other elements into a structure from the Materials Project or the Crystallography Open Database and relaxing it with the learned potential PET-OMat"}, "values": {"band_gap_eV": 0.38, "gap_type": "indirect", "valence_top_at": "zone-boundary point k = (1, 0, 0)", "conduction_bottom_at": "Γ", "least_direct_gap_eV": 0.6, "least_direct_gap_at": "Γ", "band_gap_with_spin_orbit_eV": 0.42, "least_direct_gap_with_spin_orbit_eV": 0.73}, "ground_state": {"method": "r²SCAN", "program": "dft", "energy_above_hull_meV_per_atom": 0, "band_gap_eV": 0.3, "band_gap_with_spin_orbit_eV": 0.34, "magnetic_order": "none"}, "notes_on_the_results": {"notes": ["The coupling changes the ground state's gap by at most a third, and on average narrows its direct gaps by under a third of the least one, so the bands are taken not to be inverted by it."]}, "run_times": {"this_property": ["HSE06 single point with band energies, 2 runs (8 atoms, bands at 7 k-points): 20 s (3×3×3 k-mesh) and 32 s (54 k-points) on 16 vCPUs (Intel Xeon).", "HSE06+SOC single point with band energies (8 atoms, 3×3×3 k-mesh, bands at 3 k-points): 78 s on 32 vCPUs (Intel Xeon).", "Together these used 55 vCPU-minutes."]}}